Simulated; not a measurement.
{"formula": "MnPd", "space_group": "P4/mmm", "property": "surface energy and work function", "of": {"face": "(1 0 0)", "terminations": ["Pd, with Mn at 1.42 Å beneath it as cut", "Mn, with Pd at 1.42 Å beneath it as cut"]}, "method": {"name": "r²SCAN on a slab", "program": "dft", "known_error": "In our r²SCAN tests on four faces of Fe and Ni, work functions were 0.25 to 1.0 eV too low, and Fe's mean surface energy matched measurement; other magnets' are untested."}, "notes": ["The slab was started in the crystal's magnetic order, and no other was tried at the face.", "The surface stress is rough: in our test on one face of a metal, it went from 0.8 to 1.9 N/m with the mesh and the thickness.", "The moments are sizes, for each element's outermost atoms, however deep those lie. Each is within a sphere whose radius is about 0.4 of its atom's shortest bond, so a change in that bond at the face changes the value by that alone.", "The cut breaks 38.8 Mn–Pd (2.71 Å), 9.7 Mn–Mn (2.85 Å) and 9.7 Pd–Pd (2.85 Å) bonds per nm², for the two new faces together.", "The slab's two sides differ, so its energy and stress are their means, and any pair of numbers is in the order of the terminations.", "The slab is bare and stoichiometric. A learned potential (PET-OMat) chose its cut and starting positions, from which r²SCAN relaxed it, with its middle held. A reconstruction may have been missed, and no other thickness was tried.", "The remaining notes are on the crystal's structure and ground state.", "r²SCAN can give a metal moments that are too large, or that the real one lacks, and can choose the wrong order.", "r²SCAN's large moments on Mn made several metals' volumes over 5% too large in our tests."], "caution": "The crystal's structure or ground state is in some doubt; see the notes after the results.", "structure": {"cell": {"a": 2.847, "c": 3.626}, "sites": [["Mn", "1a", 0, 0, 0], ["Pd", "1d", 0.5, 0.5, 0.5]], "relaxed_in": "r²SCAN", "starting_structure": "a calculated one from the Materials Project", "slab": {"atoms": 16, "thickness_A": 11.4, "surface_cell": {"a": 3.63, "b": 5.69, "gamma": 90.0}}}, "values": {"mean_surface_energy_J_per_m2": 1.92, "work_function_eV": [4.31, 2.98], "mean_tensile_surface_stress_averaged_over_directions_N_per_m": 1.1, "outer_atoms_move_out_from_slab_middle_A": [{"Pd": -0.07}, {"Mn": -0.09}], "moment_within_spheres_of_topmost_atoms_μB": [{"Mn": 4.12}, {"Mn": 4.25}], "their_moment_within_spheres_in_the_crystal_μB": [{"Mn": 4.12}, {"Mn": 4.12}]}, "ground_state": {"method": "r²SCAN", "program": "dft", "energy_above_hull_meV_per_atom": 0, "magnetic_order": "antiferromagnetic"}, "notes_on_the_results": {"notes": ["Another cut of this face gives 1.98 J/m².", "The remaining notes are on the crystal's structure and ground state.", "The crystal's relaxation began in space group Pm-3m with 2 atoms in the primitive cell, and didn't keep that symmetry.", "Against the structure on which the magnetic orders were first compared, the lowest one's relaxation strains the crystal by up to 15.3%."]}, "run_times": {"this_property": ["The learned potential PET-OMat, first guess at the structure, which DFT may not use (4 atoms): 6 s on 4 vCPUs (Intel Xeon).", "The learned potential PET-OMat, screening and relaxations of candidate slabs, 3 runs (at most 96 atoms): from 22 s (1 face) to 1.8 min (12 faces) on 16 vCPUs, summing to 2.6 min.", "r²SCAN relaxation in a fixed cell, 5 runs (spin-polarised, cell with vacuum): from 49 s (16 atoms, 81 k-points, 3 steps) to 11 min (32 atoms, 40 k-points, 4 steps) on 16 vCPUs (AMD EPYC), summing to 22 min.", "r²SCAN single point, 7 runs (spin-polarised): from 29 s (8 atoms, 1,800 k-points) to 5.0 min (32 atoms, 75 k-points, cell with vacuum) on 16 vCPUs (AMD EPYC), summing to 15 min.", "r²SCAN single point, 3 runs (4 atoms, spin-polarised): from 37 s (3,528 k-points) to 59 s (3,450 k-points) on 4 vCPUs, summing to 2.5 min.", "Together these used 11 vCPU-hours.", "These runs were for 5 cuts of its faces together."]}}